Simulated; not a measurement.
{"what": "Modifying a surface, as before an etch: NH₂ replaced by Cl, on GaN(0001), with NH₂ on three in four of the top Ga atoms and NH₃ on the rest", "coverage": "6 exchanges in the cell, which is 5.7 per nm², or 1/2 for each (1×1) cell of the unreconstructed face", "series": "The coverage changes, through 1, 3, 6 and 9 in the cell.", "method": "Plane-wave PAW DFT in our DFT code, with a smooth cutoff centred on 570 eV, a Γ-centred 2×2 mesh, a dipole correction, and Gaussian smearing of 0.02 eV, extrapolated to zero. Slabs and gases were relaxed in r²SCAN+rVV10. RPBE, rev-vdW-DF2 and HSE06 are single points on the r²SCAN+rVV10 structures and lattice, and of those only rev-vdW-DF2 has dispersion. The cell keeps the untreated lattice, so a modified layer can be strained. Energies have no zero-point, thermal or spin–orbit terms, and none is a barrier. Each slab's energy had a search for lower electronic states, spin-polarised ones included (a lighter one in HSE06). Each gas is the lowest of a few shapes, in each functional's own lowest spin, which needn't be the measured ground state.", "starting_surface": "Ga₄₈H₃₆N₆₀, over 104.9 Å². The slab was cut from the bulk crystal, with 4 bilayers, and H on three in four of the back's N atoms, which fills its bands. The lowest 2 bilayers and those H are held. The best arrangements from annealing with the learned potential PET-MAD-S were at most 0.01 eV lower in DFT. The slab is undoped, so the field of the crystal's spontaneous polarisation isn't screened by carriers.", "search": "Basin hopping with short anneals, on the learned potentials PET-MAD-XS and PET-MAD-S (1.6), which have no spin, tried 8,943 structures, with the added atoms on the surface, in its bonds and beneath it. From the lowest, 200 more were tried on another learned potential. The lowest structures on like materials, at a lower coverage (repeated at other sites) and with other added elements were also tried here, first on a learned potential. The surface's own atoms could move, but none was added or lost beyond the exchange, which fixes only the net composition. A structure didn't count if a molecule had come off (but for a hydride that hydrogen bonds hold), if two like added atoms had bonded, if one lay among the held atoms, or if it stood over 6 Å above the starting top. DFT calculated 20 of them and relaxed 20, with PET-MAD-S choosing the optimiser's steps. The lowest in this cell needn't be the real surface's form, nor one that it can reach.", "known_errors": "This surface's values haven't been checked against measurements. On elemental metals, r²SCAN+rVV10 overbound 14 measured adatoms by a mean 12% of their bonds (0.41 eV), and RPBE erred by 5%. Against nine measured enthalpies of reactions among main-group gases, the bare electronic energies were off by a mean 2% (0.16 eV) in r²SCAN+rVV10, 8% in RPBE, 5% in rev-vdW-DF2 and 2% in HSE06. Against four of tungsten's fluorides, which also lack spin–orbit coupling, r²SCAN+rVV10 overbound by a mean 7% (0.9 eV). Removal energies haven't been checked against measurements, and aren't etch rates. They can jump by several eV between coverages, with how well the hole heals. Of about 1,600 whose remaining atoms another calculation also reached, a fifth were over 10% lower with the rest in its lowest known form. RPBE's removal energies can be far below the others'. In one test each on Si, TiN and HfO₂, relaxing the slabs in RPBE at its own volume raised them by 1, 5 and 19% (up to 0.65 eV), which closed under a fifth of that difference. A second search, twice as hard and from another seed, ended over 0.05 eV a cell above or below the first in 3 of 78 plain overlayers, and in 33 of 76 rebuilt layers. Those 33 differed by a median 3% of the mean reaction energy (0.04 eV), and four by over 10%. On the same structures and one k-point, VASP differed from our DFT code by a mean 0.7% in both 173 reaction energies (0.01 eV) and 100 removal energies (0.03 eV).", "lowest_structure_in_r²SCAN+rVV10": "The added atoms lie on the surface, and break none of its back bonds.", "reaction_energies_eV (negative is downhill)": [{"reaction": "NH₂(surface) + HCl(g) → Cl(surface) + NH₃(g)", "mean_from_the_starting_surface": {"r²SCAN+rVV10": -1.0, "RPBE": -0.92, "rev-vdW-DF2": -0.95, "HSE06": -0.98}, "methods_on_its_sign": "they agree", "mean_from_3_to_6_in_the_cell": {"r²SCAN+rVV10": -0.84, "RPBE": -0.75, "rev-vdW-DF2": -0.79, "HSE06": -0.82}}, {"reaction": "NH₂(surface) + 1/2 Cl₂(g) → Cl(surface) + 1/2 N₂(g) + H₂(g)", "mean_from_the_starting_surface": {"r²SCAN+rVV10": -0.96, "RPBE": -1.02, "rev-vdW-DF2": -0.97, "HSE06": -0.85}, "methods_on_its_sign": "they agree"}], "taking_off_an_atom": {"about": "The energy to take one atom of the surface into the gas, alone or with ligands from within 5 Å. PET-MAD-S ranked up to 12 unlike atoms that have enough within that reach, mostly with only their own and the nearest others, and DFT relaxed what the easiest of those left behind. That had no further search, so each value is an upper bound on its reaction's energy in this cell. A lone atom was taken from a modified site. Bonds and moves are net changes, since a like atom can drop into the hole. Only these products were tried.", "from_this_surface": [{"leaves_as": "GaCl₃(g)", "its_unpaired_electrons_in_r²SCAN+rVV10": 0, "energy_eV": {"r²SCAN+rVV10": 6.37, "RPBE": 3.18, "rev-vdW-DF2": 5.74, "HSE06": 5.01}, "methods_on_the_sign": "they agree", "bonds_cut": {"Ga–N": 4, "Ga–Cl": 3}, "net_bonds_gained_by_the_rest": {"Ga–N": 1}, "its_ligands": "It had none of its 3 ligands, and took 3 from other atoms.", "atoms_tried": 3, "largest_move_of_the_rest_Å": 4.37}]}, "the_modified_layer": {"about": "All in r²SCAN+rVV10, as means over each group. For the surface's own atoms, two numbers are the values before and after the modification. Bonds are judged by distance. A back bond joins two of the starting surface's atoms, other than H and terminal groups, and counts as broken once it's 25% longer or another atom has gone into it. ICOHP (more negative for a stronger covalent bond, and not a bond energy) and the bond order ICOBI come from our DFT code's own, still provisional projection, and compare only between bonds of the same elements. Bader's charges are left out where their basins are in doubt. Löwdin's depend on the projection, and show only trends.", "added_atoms": [{"atoms": "6 Cl, bonded to 1 Ga", "height_over_those_Å": 2.22, "Bader_charge_e": -0.64, "Löwdin_charge_e": -0.29, "Cl–Ga": {"length_Å": 2.217, "ICOHP_eV": -6.13, "ICOBI": 0.75}}], "lowest_and_highest_added_atom_over_the_starting_top_Å": [-0.28, -0.27], "mean_distance_to_the_nearest_like_added_atom_Å": {"Cl": 3.18}, "the_surface's_atoms": [{"atoms": "6 Ga, bonded to 1 Cl of the added atoms", "rise_Å": 0.0, "Bader_charge_e": [1.68, 1.66], "change_of_Löwdin_charge_e": -0.09, "back_bonds_an_atom": {"before": 3.0, "kept": 3.0}, "kept_back_bonds": {"to": "N", "length_Å": [1.937, 1.936], "ICOHP_eV": [-5.8, -5.72], "ICOBI": [0.683, 0.679]}}], "broken_back_bonds_in_the_cell": 0}, "levels_eV": {"about": "The edges are the highest filled and lowest empty levels on the mesh, from the vacuum over the top face. The whole slab's are often states of its untreated back, so the upper half's take only levels with a third or more of their weight above about the starting slab's middle, and can jump by 1 eV or more as a level crosses that share. They are a thin slab's, which may be surface states, and aren't the bulk's ionisation energy or electron affinity.", "edges": {"r²SCAN+rVV10": {"before": {"whole_slab": [-5.29, -2.61], "upper_half": [-5.29, -1.78]}, "after": {"whole_slab": [-5.97, -3.93], "upper_half": [-5.97, -3.05]}}, "HSE06": {"before": {"whole_slab": [-5.84, -2.39], "upper_half": [-5.84, -1.61]}, "after": {"whole_slab": [-6.6, -3.74], "upper_half": [-6.6, -2.9]}}}, "rise_of_the_vacuum_level_over_the_held_atoms'_potential": {"r²SCAN+rVV10": 1.33, "RPBE": 1.28, "rev-vdW-DF2": 1.26, "HSE06": 1.35}}, "other_structures": {"others_that_r²SCAN+rVV10_relaxed_to_within_0.01_to_0.2_eV_a_cell": 8, "some_with_other_sites_or_bonds (which needn't be the next lowest)": [{"r²SCAN+rVV10_energy_above_this_one_eV_a_cell": 0.13, "added_atoms": "6 Cl bonded to 1 Ga. Broken bonds of the surface's own: 3."}]}, "structure": {"about": "Relaxed in r²SCAN+rVV10, in Cartesian Å, and without its 81 deepest atoms.", "cell": [[11.006, 0.0, 0.0], [-5.503, 9.531, 0.0], [0.0, 0.0, 31.0]], "added": ["Cl 1.79 3.10 13.56", "Cl 1.79 9.46 13.56", "Cl 7.29 6.28 13.56", "Cl -0.90 4.79 13.55", "Cl 4.60 1.62 13.55", "Cl 4.60 7.97 13.55"], "others": ["H 5.09 5.39 13.76", "H -0.41 8.56 13.76", "H -0.41 2.21 13.76", "H 9.82 0.76 13.74", "H -1.19 7.11 13.74", "H 4.32 3.93 13.74", "H 2.01 0.83 13.72", "H 2.02 7.18 13.72", "H 7.52 4.01 13.72", "H 6.66 2.58 13.70", "H 1.16 5.75 13.70", "H -4.34 8.93 13.70", "H 8.36 2.54 13.51", "H -2.64 8.89 13.51", "H 2.86 5.71 13.51", "N 7.46 3.08 13.31", "N -3.54 9.43 13.31", "N 1.96 6.25 13.31", "N -1.14 8.03 13.30", "N 4.36 4.85 13.30", "N 9.86 1.67 13.30", "Ga -0.93 7.94 11.45", "Ga 10.08 1.59 11.45", "Ga 4.58 4.76 11.45", "Ga 1.84 6.35 11.36", "Ga 1.84 0.00 11.36", "Ga 7.35 3.18 11.36", "Ga 1.83 3.16 11.35", "Ga 1.83 9.52 11.35", "Ga 7.33 6.34 11.35", "Ga -0.92 4.77 11.34", "Ga 4.58 1.59 11.34", "Ga 4.58 7.94 11.34", "N 0.91 1.58 10.74", "N 0.91 7.93 10.74", "N 6.41 4.76 10.74", "N 0.92 4.76 10.73", "N 6.43 1.59 10.73", "N -4.58 7.94 10.73", "N -1.84 6.36 10.73", "N 3.67 3.18 10.73", "N 9.17 0.01 10.73", "N 3.67 0.00 10.72", "N -1.83 3.18 10.72", "N 3.67 6.36 10.72"]}, "run_times": ["r²SCAN+rVV10 relaxation of the starting surface in our DFT code, with other functionals' single points (144 atoms): 469 s on 16 vCPUs (AMD EPYC).", "r²SCAN+rVV10 relaxations of a gas in our DFT code, with other functionals' single points, 6 runs (2 to 4 atoms): 29 to 291 s each on 8 vCPUs (AMD EPYC).", "r²SCAN+rVV10 relaxations with the treatment undone, in our DFT code (144 atoms): 908 s on 16 vCPUs (Intel Xeon).", "HSE06 single points in our DFT code, from r²SCAN+rVV10's states, 2 runs (132 to 144 atoms): 39 to 67 s each on one H100.", "basin hopping on the learned potentials PET-MAD-XS and PET-MAD-S (1.6), 2 runs (132 atoms): 2,690 to 4,534 s each on 16 vCPUs (Intel Xeon).", "random changes to structures, with no calculation: 10 s on 4 vCPUs (AMD EPYC).", "relaxations with a learned potential, and not DFT, 7 runs (132 atoms): 1 to 27 s each on one shared H100.", "r²SCAN+rVV10 relaxations of a coverage's candidates in our DFT code, with other functionals' single points (132 atoms): 5,147 s on 16 vCPUs (Intel Xeon).", "r²SCAN+rVV10 relaxations of the surfaces that products leave behind, in our DFT code, with other functionals' single points (128 atoms): 850 s on 16 vCPUs (Intel Xeon)."]}